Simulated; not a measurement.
{"formula": "CdZnSi2As4", "space_group": "I-4", "property": "phonon spectrum", "method": {"name": "harmonic phonons by finite displacements in r²SCAN", "program": "The DFT code for the forces and phonopy 4.13 for the interpolation, with our own scripts for the force constants and sums", "known_error": "In our tests of r²SCAN on insulators without moments, the highest optical frequency at Γ, without any longitudinal shift, was typically 1.3% from the measured one (91 crystals) and the entropy at 298 K 1.2% (62), with nine in ten within about 6 and 4%, but one soft polar mode was 30% too low."}, "notes": ["The force constants are from frozen waves at 4 distinct wavevectors, on a superlattice that is at least 11 Å across.", "The LO–TO splitting is from Born charges and ε∞ found by perturbation theory with r²SCAN.", "The optical frequencies at Γ are without the shift of the longitudinal modes.", "The sums over the modes are given whether or not the crystal survives to each temperature, and leave out anharmonicity and thermal expansion.", "An instability between the calculated wavevectors could be missed, as could a weak one to a uniform strain.", "The Debye temperature is that of a Debye spectrum with the same mean frequency, and can lie far from the usual one, which rests on the sound waves.", "The dispersion's lines are in the reciprocal axes of the conventional cell, and run from Γ up to the wave that doubles the primitive cell. A point with * is interpolated, which is least sure for the lowest branches, and can make a real mode imaginary. At ζ = 0 the longitudinal modes have their shift for that direction.", "Wavevectors q are in the reciprocal axes of the conventional cell.", "The remaining notes are on the crystal's structure and ground state.", "The gap in r²SCAN is typically 20 to 30% too narrow, by our tests."], "values": {"has_imaginary_modes": false, "highest_frequency_cm-1": 412, "optical_frequencies_at_gamma_cm-1": [63, 63, 86, 107, 127, 127, 189, 189, 191, 198, 212, 212, 218, 222, 226, 364, 368, 368, 389, 389, 394], "highest_longitudinal_frequency_at_gamma_cm-1": 402, "frequencies_at_zone_boundary_cm-1": {"q = (1/2, 1/2, 0)": [52, 55, 57, 66, 75, 77, 111, 116, 163, 163, 193, 198, 199, 208, 213, 215, 222, 228, 368, 378, 384, 388, 398, 398], "q = (0, 0, 1)": [53, 53, 65, 72, 72, 86, 104, 104, 146, 148, 195, 195, 210, 210, 211, 215, 216, 225, 368, 368, 374, 400, 412, 412], "q = (1/2, 0, 1/2)": [57, 63, 68, 82, 88, 102, 116, 120, 141, 148, 172, 183, 197, 204, 218, 224, 226, 229, 354, 370, 382, 385, 390, 404]}, "dispersion_cm-1": {"(ζ, 0, 0)": {"ζ = 0": [0, 0, 0, 63, 64, 86, 107, 127, 129, 189, 191, 192, 198, 212, 216, 218, 222, 226, 364, 368, 369, 389, 394, 402], "ζ = 1/4*": [39, 42, 62, 69, 70, 90, 103, 125, 127, 171, 183, 195, 199, 213, 218, 220, 221, 226, 358, 370, 373, 388, 390, 402], "ζ = 1/2*": [55, 65, 67, 79, 97, 104, 108, 119, 131, 158, 175, 186, 189, 205, 218, 222, 226, 231, 354, 371, 382, 385, 389, 405], "ζ = 3/4*": [56, 61, 66, 79, 84, 89, 107, 110, 150, 155, 178, 190, 194, 205, 215, 219, 226, 229, 364, 370, 375, 392, 404, 410], "ζ = 1": [53, 53, 65, 72, 72, 86, 104, 104, 146, 148, 195, 195, 210, 210, 211, 215, 216, 225, 368, 368, 374, 400, 412, 412]}, "(ζ, ζ, 0)": {"ζ = 0": [0, 0, 0, 63, 64, 86, 107, 127, 129, 189, 191, 192, 198, 212, 216, 218, 222, 226, 364, 368, 369, 389, 394, 402], "ζ = 1/8*": [26, 31, 48, 64, 69, 88, 104, 126, 128, 176, 187, 198, 202, 212, 213, 220, 221, 228, 362, 369, 371, 390, 392, 400], "ζ = 1/4*": [47, 56, 60, 66, 90, 93, 102, 113, 127, 169, 186, 196, 203, 208, 213, 221, 222, 229, 360, 371, 377, 389, 394, 397], "ζ = 3/8*": [54, 58, 61, 66, 80, 86, 103, 122, 137, 175, 188, 193, 204, 207, 214, 218, 224, 226, 365, 374, 385, 388, 394, 397], "ζ = 1/2": [52, 55, 57, 66, 75, 77, 111, 116, 163, 163, 193, 198, 199, 208, 213, 215, 222, 228, 368, 378, 384, 388, 398, 398]}, "(0, 0, ζ)": {"ζ = 0": [0, 0, 0, 63, 63, 87, 107, 127, 127, 189, 189, 191, 198, 212, 212, 222, 223, 228, 368, 368, 373, 389, 389, 399], "ζ = 1/4*": [19, 19, 35, 64, 64, 86, 106, 123, 123, 190, 190, 193, 200, 212, 212, 212, 225, 230, 368, 368, 373, 393, 393, 399], "ζ = 1/2*": [37, 37, 61, 66, 66, 85, 104, 115, 115, 193, 193, 193, 200, 205, 211, 211, 223, 231, 367, 367, 374, 399, 401, 401], "ζ = 3/4*": [49, 49, 66, 69, 69, 87, 108, 108, 120, 173, 195, 195, 206, 210, 210, 211, 219, 228, 368, 368, 374, 399, 409, 409], "ζ = 1": [53, 53, 65, 72, 72, 86, 104, 104, 146, 148, 195, 195, 210, 210, 211, 215, 216, 225, 368, 368, 374, 400, 412, 412]}}, "density_of_states": {"bin_width_cm-1": 25, "percent_of_modes": [0, 2, 14, 9, 9, 2, 5, 10, 17, 6, 0, 0, 0, 0, 9, 13, 4]}, "mean_frequency_cm-1": 204, "mean_frequency_by_element_cm-1": {"Cd": 108, "Zn": 140, "Si": 335, "As": 179}, "debye_temperature_of_the_mean_frequency_K": 392, "widest_gap_cm-1": 121, "branch_groups": [{"branches": 18, "range_cm-1": [0, 233], "kinetic_energy_percent": {"As": 61, "Cd": 17, "Zn": 17}}, {"branches": 6, "range_cm-1": [354, 412], "kinetic_energy_percent": {"Si": 82, "As": 18}}], "zero_point_energy_meV_per_atom": 38.0, "vibrational_free_energy_meV_per_atom": {"50 K": 37, "100 K": 34, "200 K": 16, "298 K": -12, "600 K": -138, "1000 K": -365}, "vibrational_entropy_J_per_K_mol_atoms": {"50 K": 3.8, "100 K": 10.8, "200 K": 22.7, "298 K": 31.3, "600 K": 47.8, "1000 K": 60.4}, "isochoric_heat_capacity_J_per_K_mol_atoms": {"50 K": 6.8, "100 K": 13.7, "200 K": 20.3, "298 K": 22.6, "600 K": 24.3, "1000 K": 24.7}, "isochoric_specific_heat_at_298_K_J_per_g_K": 0.338, "mean_on_site_force_constant_N_per_m": {"Cd": 105, "Zn": 92, "Si": 204, "As": 175}, "rms_displacement_along_one_axis_at_298_K_Å": {"Cd": 0.113, "Zn": 0.11, "Si": 0.086, "As": 0.089}, "rms_displacement_along_one_axis_at_0_K_Å": {"Cd": 0.044, "Zn": 0.049, "Si": 0.048, "As": 0.041}, "rms_displacement_by_axis_at_298_K_Å": {"Cd": {"c": 0.118, "perpendicular to c": 0.111}, "Zn": {"c": 0.112, "perpendicular to c": 0.109}, "Si": {"c": 0.085, "perpendicular to c": 0.087}, "As": {"c": 0.091, "perpendicular to c": 0.088}}}, "structure": {"cell": {"a": 5.754, "c": 10.965}, "sites": [["Cd", "2a", 0, 0, 0], ["Zn", "2c", 0, 0.5, 0.25], ["Si", "2b", 0, 0, 0.5], ["Si", "2d", 0, 0.5, 0.75], ["As", "8g", 0.2232, 0.2391, 0.63]], "relaxed_in": "r²SCAN", "starting_structure": "a calculated one from the Open Quantum Materials Database"}, "ground_state": {"method": "r²SCAN", "program": "dft", "energy_above_hull_meV_per_atom": 12, "magnetic_order": "none"}, "notes_on_the_results": {"notes": ["The zone's boundary is listed only where a wave doubles the cell. The softest mode there has 54% of its kinetic energy on Cd and 37% on As, and moves the atoms mostly perpendicular to c. Cd moves furthest."]}, "run_times": {"this_property": ["r²SCAN single point, 15 runs (8 atoms, 128 k-points): 18 to 28 s each on 4 vCPUs (AMD EPYC), summing to 5.7 min.", "r²SCAN single point, 44 runs (16 atoms, 64 k-points): 11 to 24 s each on 16 vCPUs (AMD EPYC), summing to 13 min.", "r²SCAN DFPT permittivity and Born charges with their ground state (8 atoms, 128 k-points, 9×9×9 k-mesh for the density and further k-points of its own for the field's response): 55 s on 16 vCPUs (AMD EPYC).", "phonopy, phonon spectrum and thermal properties from given force constants (8 atoms): 3 s on 4 vCPUs (AMD EPYC).", "phonopy, phonon density of states from given force constants (8 atoms): 2 s on 4 vCPUs (AMD EPYC).", "phonopy, phonon dispersion from given force constants (8 atoms): 1 s on 4 vCPUs (AMD EPYC).", "Together these used 4.1 vCPU-hours."]}}